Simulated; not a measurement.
{"series": "A metal's adatom takes a ligand from the terrace and desorbs (the metal and its face: Ru on Ru(10-10); the element that it takes: Cl; the atoms of that element that it already has: 1; its other ligands, which are O atoms: 2)", "what_changes": "the atoms of that element on the cell's terrace", "about": "These values are gathered from the members' own records, and the series may have further members that aren't given here. A pair of members is compared in the methods that have both. The methods disagree on it if two put it in opposite orders, each by more than any stated margin, and it's otherwise too close to tell if one is within that margin. Signs are counted likewise. A percentage is null where the mean size is within the margin. Agreement between methods doesn't show that they're right.", "quantities": [{"quantity": "the barrier to the ligand's uptake, from the lowest earlier minimum, in eV", "methods_and_checks": [{"for": ["1"], "about": "Plane-wave PAW DFT on slabs in the DFT code, with no zero-point terms. A learned potential proposed the structures, r²SCAN+rVV10 converged them, and any other method is a single point on those. This sort of step hasn't been checked against measurements. In a related check of 14 measured bonds of H, O, Cl and I atoms to metals, r²SCAN+rVV10 overbound by a mean 12% (28% in the four with a halogen), where RPBE erred by 5%. The methods' agreement is therefore also counted without them. Each member's path starts from just one arrangement. So a difference of several tenths of an eV, or as much as a barrier itself, may only reflect the side from which the ligand comes, or a missed path."}, {"for": ["4", "6"], "about": "Plane-wave PAW DFT on slabs in the DFT code, with no zero-point terms. A learned potential proposed the structures, r²SCAN+rVV10 converged them, and any other method is a single point on those. This sort of step hasn't been checked against measurements. In a related check of 14 measured bonds of H, O, Cl and I atoms to metals, r²SCAN+rVV10 overbound by a mean 12% (28% in the four with a halogen), where RPBE erred by 5%. RPBE has no dispersion term, so can put a state that dispersion binds, as it does a large adsorbed molecule, far too high. The methods' agreement is therefore also counted without it. Each member's path starts from just one arrangement. So a difference of several tenths of an eV, or as much as a barrier itself, may only reflect the side from which the ligand comes, or a missed path."}], "members": [{"member": "1", "note": "Its own record lists a doubt.", "r²SCAN+rVV10": 0.55, "rev-vdW-DF2": 0.56, "RPBE": 0.53}, {"member": "4", "note": "Its own record lists a doubt. The barrier's saddle is that of the approach across the terrace, with the new bond's atoms still 3.4 Å apart. ", "r²SCAN+rVV10": 0.23, "rev-vdW-DF2": 0.23, "RPBE": 0.2}, {"member": "6", "note": "Its own record lists a doubt. Its saddle is very loose, or another motion's. The barrier counts from before a move of 1.6 Å to the path's start, whose own saddle wasn't located. Its path ends 0.70 eV above the lowest adsorbed product found.", "r²SCAN+rVV10": 0.78, "rev-vdW-DF2": 0.77, "RPBE": 0.96}], "agreement": {"margin": 0.03, "rev-vdW-DF2 against r²SCAN+rVV10": {"on_each_member's_sign": {"agree": 3, "disagree": 0}, "on_each_pair's_order": {"agree": 3, "disagree": 0}, "mean_difference": 0.0, "mean_absolute_difference_as_percent_of_the_mean_size": 1.3, "mean_absolute_difference_in_changes_between_members_as_percent_of_their_mean_size": 3.6}, "RPBE against r²SCAN+rVV10": {"on_each_member's_sign": {"agree": 3, "disagree": 0}, "on_each_pair's_order": {"agree": 3, "disagree": 0}, "mean_difference": 0.0433, "mean_absolute_difference_as_percent_of_the_mean_size": 14.7, "mean_absolute_difference_in_changes_between_members_as_percent_of_their_mean_size": 38.2}}}, {"quantity": "the reaction energy of the ligand's uptake, to the lowest adsorbed product found, in eV", "methods_and_checks": [{"for": ["1"], "about": "Plane-wave PAW DFT on slabs in the DFT code, with no zero-point terms. A learned potential proposed the structures, r²SCAN+rVV10 converged them, and any other method is a single point on those. This sort of step hasn't been checked against measurements. In a related check of 14 measured bonds of H, O, Cl and I atoms to metals, r²SCAN+rVV10 overbound by a mean 12% (28% in the four with a halogen), where RPBE erred by 5%. The methods' agreement is therefore also counted without them."}, {"for": ["4", "6"], "about": "Plane-wave PAW DFT on slabs in the DFT code, with no zero-point terms. A learned potential proposed the structures, r²SCAN+rVV10 converged them, and any other method is a single point on those. This sort of step hasn't been checked against measurements. In a related check of 14 measured bonds of H, O, Cl and I atoms to metals, r²SCAN+rVV10 overbound by a mean 12% (28% in the four with a halogen), where RPBE erred by 5%. RPBE has no dispersion term, so can put a state that dispersion binds, as it does a large adsorbed molecule, far too high. The methods' agreement is therefore also counted without it."}], "members": [{"member": "1", "note": "Its own record lists a doubt.", "r²SCAN+rVV10": 0.28, "rev-vdW-DF2": 0.33, "RPBE": 0.51}, {"member": "4", "note": "Its own record lists a doubt.", "r²SCAN+rVV10": 0.11, "rev-vdW-DF2": 0.1, "RPBE": 0.12}, {"member": "6", "note": "Its own record lists a doubt.", "r²SCAN+rVV10": 0.07, "rev-vdW-DF2": 0.06, "RPBE": 0.29}], "agreement": {"margin": 0.03, "all methods but RPBE": {"on_each_member's_sign": {"agree": 3, "disagree": 0}, "on_each_pair's_order": {"agree": 3, "disagree": 0}}, "all methods": {"on_each_member's_sign": {"agree": 3, "disagree": 0}, "on_each_pair's_order": {"agree": 2, "disagree": 1}}, "rev-vdW-DF2 against r²SCAN+rVV10": {"on_each_member's_sign": {"agree": 3, "disagree": 0}, "on_each_pair's_order": {"agree": 3, "disagree": 0}, "mean_difference": 0.01, "mean_absolute_difference_as_percent_of_the_mean_size": 15.2, "mean_absolute_difference_in_changes_between_members_as_percent_of_their_mean_size": 28.6}, "RPBE against r²SCAN+rVV10": {"on_each_member's_sign": {"agree": 3, "disagree": 0}, "on_each_pair's_order": {"agree": 2, "disagree": 1}, "mean_difference": 0.153, "mean_absolute_difference_as_percent_of_the_mean_size": 100.0, "mean_absolute_difference_in_changes_between_members_as_percent_of_their_mean_size": 104.8}}}, {"quantity": "the desorption energy of the lowest adsorbed product found, in eV", "methods_and_checks": [{"for": ["1"], "about": "Plane-wave PAW DFT on slabs in the DFT code, with no zero-point terms. A learned potential proposed the structures, r²SCAN+rVV10 converged them, and any other method is a single point on those. This sort of step hasn't been checked against measurements. In a related check of 14 measured bonds of H, O, Cl and I atoms to metals, r²SCAN+rVV10 overbound by a mean 12% (28% in the four with a halogen), where RPBE erred by 5%. The methods' agreement is therefore also counted without them."}, {"for": ["4", "6"], "about": "Plane-wave PAW DFT on slabs in the DFT code, with no zero-point terms. A learned potential proposed the structures, r²SCAN+rVV10 converged them, and any other method is a single point on those. This sort of step hasn't been checked against measurements. In a related check of 14 measured bonds of H, O, Cl and I atoms to metals, r²SCAN+rVV10 overbound by a mean 12% (28% in the four with a halogen), where RPBE erred by 5%. RPBE has no dispersion term, so can put a state that dispersion binds, as it does a large adsorbed molecule, far too high. The methods' agreement is therefore also counted without it."}], "members": [{"member": "1", "note": "Its own record lists a doubt.", "r²SCAN+rVV10": 7.92, "rev-vdW-DF2": 7.34, "RPBE": 5.23}, {"member": "4", "note": "Its own record lists a doubt.", "r²SCAN+rVV10": 7.09, "rev-vdW-DF2": 6.38, "RPBE": 3.76}, {"member": "6", "note": "Its own record lists a doubt.", "r²SCAN+rVV10": 6.1, "rev-vdW-DF2": 5.45, "RPBE": 2.66}], "agreement": {"margin": 0.03, "all methods but RPBE": {"on_each_member's_sign": {"agree": 3, "disagree": 0}, "on_each_pair's_order": {"agree": 3, "disagree": 0}}, "all methods": {"on_each_member's_sign": {"agree": 3, "disagree": 0}, "on_each_pair's_order": {"agree": 3, "disagree": 0}}, "rev-vdW-DF2 against r²SCAN+rVV10": {"on_each_member's_sign": {"agree": 3, "disagree": 0}, "on_each_pair's_order": {"agree": 3, "disagree": 0}, "mean_difference": -0.647, "mean_absolute_difference_as_percent_of_the_mean_size": 9.2, "mean_absolute_difference_in_changes_between_members_as_percent_of_their_mean_size": 7.1}, "RPBE against r²SCAN+rVV10": {"on_each_member's_sign": {"agree": 3, "disagree": 0}, "on_each_pair's_order": {"agree": 3, "disagree": 0}, "mean_difference": -3.15, "mean_absolute_difference_as_percent_of_the_mean_size": 44.8, "mean_absolute_difference_in_changes_between_members_as_percent_of_their_mean_size": 41.2}}}, {"quantity": "the reaction energy, to the product in the gas, in eV", "methods_and_checks": [{"for": ["1"], "about": "Plane-wave PAW DFT on slabs in the DFT code, with no zero-point terms. A learned potential proposed the structures, r²SCAN+rVV10 converged them, and any other method is a single point on those. This sort of step hasn't been checked against measurements. In a related check of 14 measured bonds of H, O, Cl and I atoms to metals, r²SCAN+rVV10 overbound by a mean 12% (28% in the four with a halogen), where RPBE erred by 5%. The methods' agreement is therefore also counted without them."}, {"for": ["4", "6"], "about": "Plane-wave PAW DFT on slabs in the DFT code, with no zero-point terms. A learned potential proposed the structures, r²SCAN+rVV10 converged them, and any other method is a single point on those. This sort of step hasn't been checked against measurements. In a related check of 14 measured bonds of H, O, Cl and I atoms to metals, r²SCAN+rVV10 overbound by a mean 12% (28% in the four with a halogen), where RPBE erred by 5%. RPBE has no dispersion term, so can put a state that dispersion binds, as it does a large adsorbed molecule, far too high. The methods' agreement is therefore also counted without it."}], "members": [{"member": "1", "note": "Its own record lists a doubt.", "r²SCAN+rVV10": 8.2, "rev-vdW-DF2": 7.67, "RPBE": 5.73}, {"member": "4", "note": "Its own record lists a doubt.", "r²SCAN+rVV10": 7.2, "rev-vdW-DF2": 6.48, "RPBE": 3.88}, {"member": "6", "note": "Its own record lists a doubt.", "r²SCAN+rVV10": 6.17, "rev-vdW-DF2": 5.51, "RPBE": 2.95}], "agreement": {"margin": 0.03, "rev-vdW-DF2 against r²SCAN+rVV10": {"on_each_member's_sign": {"agree": 3, "disagree": 0}, "on_each_pair's_order": {"agree": 3, "disagree": 0}, "mean_difference": -0.637, "mean_absolute_difference_as_percent_of_the_mean_size": 8.9, "mean_absolute_difference_in_changes_between_members_as_percent_of_their_mean_size": 9.4}, "RPBE against r²SCAN+rVV10": {"on_each_member's_sign": {"agree": 3, "disagree": 0}, "on_each_pair's_order": {"agree": 3, "disagree": 0}, "mean_difference": -3.0, "mean_absolute_difference_as_percent_of_the_mean_size": 41.8, "mean_absolute_difference_in_changes_between_members_as_percent_of_their_mean_size": 41.9}}}]}